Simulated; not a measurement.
{"material": "amorphous Y₂O₃ on Ge", "family": "amorphous oxides melted in DFT on cubic channels", "design": {"channel": "Ge", "host": "Y", "guest": null, "share": 0.5, "nitrogen": 0}, "what": "one periodic stack of amorphous Y₂O₃ and Ge(001), with two interfaces", "formula": "Y48Ge88O88", "method": "A stack is periodic, with two abrupt interfaces on Ge(001), and has no native oxide, interlayer, hydrogen or fixed charge. The insulator has just enough extra anions to take the electrons of the faces' cut bonds. The insulator was first melted and quenched between the faces by the learned potential PET-MAD. It was melted again by Langevin dynamics in r²SCAN (420 eV, Γ point, steps of 3 fs, every mass set to 25 u), for 3.6 ps at 4500 K, and cooled over 8.1 ps. The channel was held as the potential had left it, and its outer three planes were freed below 1100 K. Then r²SCAN relaxed it for up to about eight steps at one k-point, with the channel's inner planes held, and lined up the two sides by the potentials at their atoms. The insulator's edges are medians over 6 cells of the glass alone, which PET-MAD quenched and r²SCAN relaxed. They are from PBE0 with 1/ε∞ of exact exchange, in one snapshot of PET-MAD's zero-point and 300 K vibrations. The channel's edges are HSE06's at r²SCAN's lattice, with the valence edge raised as spin–orbit coupling raises r²SCAN's. The code is our DFT code, but for the channel's lattice and spin–orbit shift and the glass's ε∞, which are VASP's.", "check_against_measurements": {"summary": "This method failed its check, on eight pairs whose measured values were already known, all by internal photoemission in one group. The insulator's conduction edge over the channel's valence edge was 0.46 eV off about its mean miss (root mean square), where 0.35 was asked. The same stacks gave about 0.6 without the DFT melt, and one value for every pair would give 0.22. The edge lay 0.4 eV too low on silicon, on average, with ZrO₂'s 0.9 eV too low, and 0.4 eV too high on Ge and GaAs. Barriers for holes weren't scored. The channel's gap, which the barrier for electrons subtracts, is unchecked, as are the density, the permittivity and the bonds.", "properties": {}}, "caveats": ["The channel's faces keep much of the shape that the potential gave them. In trials, about three quarters of silicon's bonds to the insulator outlasted the DFT melt, and a third of Ge's and GaAs's. A silica-rich glass may melt only in part, as half or more of a silica layer's bonds outlasted it too.", "A stack has a gap if r²SCAN gives it over 0.3 eV at its one k-point. The others are averaged in, and the mean is unsound if they are the majority.", "By our own rule, a cell is partly crystallised if its cations' strongest Bragg peak is over half a perfect crystal's. Glassy ones have 0.15 to 0.4 of it, and some lie between.", "The hybrid's gaps of these glasses can miss those of real films by about 2 eV either way. Silica's is 9.9 eV against a measured 8.9 (Afanas'ev and Stesmans, 2000)."], "this_stack": {"electron_barrier_ev": null, "hole_barrier_ev": null, "r2scan_gap_at_one_k_point_ev": 0.291}, "mean_of_all_stacks": {"electron_barrier_ev": null, "hole_barrier_ev": null, "percent_with_a_gap": 25.0}, "partly_crystallised": false, "strongest_bragg_peak_of_the_cations": 0.268, "mean_atom_of_the_channel_faces": {"bonds_to_insulator_anions": 2.062, "bonds_to_insulator_cations": 0.0, "bonds_along_the_face": 0.0, "share_with_under_four_bonds": 0.062}, "largest_force_left_ev_angstrom": 0.082, "without_the_dft_melt": {"electron_barrier_ev": 2.567, "hole_barrier_ev": 2.278}, "share_of_face_bonds_that_outlasted_the_dft_melt": 0.19, "share_of_insulator_bonds_that_outlasted_it": 0.15, "oxygen_oxygen_bonds": 0, "structure_from_learned_potential": {"lattice_angstrom": [[11.361, 0.0, 0.0], [0.0, 11.361, 0.0], [0.0, 0.0, 32.389]], "sites_fractional": [["Ge", 0.0344, 0.0427, 0.4489], ["Ge", 0.2525, 0.2387, 0.4324], ["Ge", 0.0063, 0.4775, 0.4482], ["Ge", 0.2782, 0.7829, 0.4424], ["Ge", 0.487, 0.9945, 0.4419], ["Ge", 0.7896, 0.2727, 0.4439], ["Ge", 0.5317, 0.5125, 0.4315], ["Ge", 0.7358, 0.7394, 0.4401], ["Ge", 0.1284, 0.3787, 0.3952], ["Ge", 0.3837, 0.1207, 0.3916], ["Ge", 0.1286, 0.8887, 0.4008], ["Ge", 0.3777, 0.6321, 0.3972], ["Ge", 0.6471, 0.3706, 0.3931], ["Ge", 0.8905, 0.1309, 0.3988], ["Ge", 0.6275, 0.8814, 0.397], ["Ge", 0.8912, 0.6253, 0.4022], ["Ge", 0.0043, 0.2537, 0.3512], ["Ge", 0.2505, 0.9995, 0.3509], ["Ge", 0.0053, 0.7557, 0.3554], ["Ge", 0.2532, 0.5055, 0.3525], ["Ge", 0.5076, 0.2536, 0.3511], ["Ge", 0.7562, 0.0062, 0.354], ["Ge", 0.503, 0.7548, 0.3519], ["Ge", 0.7629, 0.5081, 0.3521], ["Ge", 0.125, 0.125, 0.3069], ["Ge", 0.375, 0.375, 0.3069], ["Ge", 0.125, 0.625, 0.3069], ["Ge", 0.375, 0.875, 0.3069], ["Ge", 0.625, 0.125, 0.3069], ["Ge", 0.875, 0.375, 0.3069], ["Ge", 0.625, 0.625, 0.3069], ["Ge", 0.875, 0.875, 0.3069], ["Ge", 0.0, 0.0, 0.2631], ["Ge", 0.25, 0.25, 0.2631], ["Ge", 0.0, 0.5, 0.2631], ["Ge", 0.25, 0.75, 0.2631], ["Ge", 0.5, 0.0, 0.2631], ["Ge", 0.75, 0.25, 0.2631], ["Ge", 0.5, 0.5, 0.2631], ["Ge", 0.75, 0.75, 0.2631], ["Ge", 0.125, 0.375, 0.2192], ["Ge", 0.375, 0.125, 0.2192], ["Ge", 0.125, 0.875, 0.2192], ["Ge", 0.375, 0.625, 0.2192], ["Ge", 0.625, 0.375, 0.2192], ["Ge", 0.875, 0.125, 0.2192], ["Ge", 0.625, 0.875, 0.2192], ["Ge", 0.875, 0.625, 0.2192], ["Ge", 0.0, 0.25, 0.1754], ["Ge", 0.25, 0.0, 0.1754], ["Ge", 0.0, 0.75, 0.1754], ["Ge", 0.25, 0.5, 0.1754], ["Ge", 0.5, 0.25, 0.1754], ["Ge", 0.75, 0.0, 0.1754], ["Ge", 0.5, 0.75, 0.1754], ["Ge", 0.75, 0.5, 0.1754], ["Ge", 0.125, 0.125, 0.1315], ["Ge", 0.375, 0.375, 0.1315], ["Ge", 0.125, 0.625, 0.1315], ["Ge", 0.375, 0.875, 0.1315], ["Ge", 0.625, 0.125, 0.1315], ["Ge", 0.875, 0.375, 0.1315], ["Ge", 0.625, 0.625, 0.1315], ["Ge", 0.875, 0.875, 0.1315], ["Ge", 0.0034, 0.0021, 0.0883], ["Ge", 0.2417, 0.2582, 0.0848], ["Ge", 0.9966, 0.5038, 0.0825], ["Ge", 0.2516, 0.747, 0.0872], ["Ge", 0.4954, 0.0091, 0.0891], ["Ge", 0.7489, 0.2518, 0.0868], ["Ge", 0.5065, 0.4982, 0.0851], ["Ge", 0.7499, 0.7472, 0.086], ["Ge", 0.1295, 0.3901, 0.0343], ["Ge", 0.3632, 0.1233, 0.0442], ["Ge", 0.1188, 0.8683, 0.0455], ["Ge", 0.3903, 0.6372, 0.0425], ["Ge", 0.6295, 0.3689, 0.0385], ["Ge", 0.8875, 0.1375, 0.0453], ["Ge", 0.6389, 0.9005, 0.0492], ["Ge", 0.8571, 0.6163, 0.0355], ["Ge", 0.9786, 0.2717, 0.9945], ["Ge", 0.2588, 0.9751, 0.0019], ["Ge", 0.9768, 0.7663, 0.001], ["Ge", 0.295, 0.5018, 0.9926], ["Ge", 0.4831, 0.2499, 0.9995], ["Ge", 0.7829, 0.9999, 0.0025], ["Ge", 0.5025, 0.7997, 0.0061], ["Ge", 0.7444, 0.474, 0.982], ["Y", 0.7088, 0.2964, 0.607], ["Y", 0.4756, 0.4995, 0.6907], ["Y", 0.2579, 0.8668, 0.8345], ["O", 0.6966, 0.2216, 0.7738], ["Y", 0.706, 0.9625, 0.5179], ["O", 0.0887, 0.9308, 0.5928], ["O", 0.6635, 0.6412, 0.5846], ["O", 0.2178, 0.0239, 0.9531], ["O", 0.0624, 0.3286, 0.6588], ["O", 0.7355, 0.9476, 0.8105], ["O", 0.8674, 0.3698, 0.9683], ["O", 0.537, 0.0574, 0.489], ["O", 0.7443, 0.7901, 0.4913], ["Y", 0.4547, 0.3852, 0.9121], ["Y", 0.0809, 0.0509, 0.7534], ["Y", 0.5368, 0.1577, 0.6742], ["Y", 0.8735, 0.2701, 0.793], ["O", 0.9782, 0.0098, 0.4975], ["O", 0.6334, 0.6217, 0.453], ["O", 0.2828, 0.3441, 0.8923], ["Y", 0.4624, 0.607, 0.8032], ["O", 0.3976, 0.3789, 0.983], ["Y", 0.92, 0.8928, 0.818], ["O", 0.1455, 0.702, 0.8559], ["Y", 0.3769, 0.0838, 0.7572], ["O", 0.6176, 0.7362, 0.8746], ["O", 0.6493, 0.516, 0.8114], ["O", 0.9356, 0.275, 0.7281], ["Y", 0.4427, 0.0524, 0.5787], ["O", 0.8195, 0.9868, 0.5682], ["O", 0.1289, 0.7752, 0.6676], ["O", 0.2608, 0.4213, 0.572], ["O", 0.8182, 0.4452, 0.6282], ["O", 0.7242, 0.2059, 0.4869], ["Y", 0.2204, 0.5214, 0.8756], ["Y", 0.2199, 0.7458, 0.7357], ["Y", 0.9359, 0.1665, 0.6739], ["O", 0.3495, 0.879, 0.5984], ["O", 0.8849, 0.2082, 0.6077], ["O", 0.248, 0.9446, 0.7264], ["O", 0.1336, 0.5493, 0.7377], ["O", 0.4293, 0.2432, 0.5557], ["Y", 0.4612, 0.6943, 0.9134], ["O", 0.374, 0.6898, 0.7001], ["O", 0.8699, 0.6858, 0.8293], ["O", 0.8668, 0.8744, 0.9823], ["O", 0.5536, 0.2857, 0.8688], ["O", 0.0274, 0.7751, 0.7646], ["Y", 0.5512, 0.803, 0.7143], ["O", 0.268, 0.0599, 0.5438], ["O", 0.8182, 0.6872, 0.9191], ["O", 0.2856, 0.4359, 0.6823], ["O", 0.7522, 0.8277, 0.7313], ["Y", 0.6731, 0.1698, 0.8998], ["Y", 0.0244, 0.748, 0.6101], ["O", 0.449, 0.4626, 0.7592], ["O", 0.5191, 0.4467, 0.4801], ["O", 0.0674, 0.7258, 0.9607], ["O", 0.6248, 0.3882, 0.5526], ["O", 0.3818, 0.8424, 0.888], ["O", 0.0693, 0.2523, 0.5581], ["O", 0.0201, 0.511, 0.8842], ["O", 0.5381, 0.0094, 0.7232], ["O", 0.8077, 0.2818, 0.8664], ["Y", 0.2411, 0.2445, 0.5322], ["O", 0.1261, 0.1015, 0.6727], ["O", 0.6044, 0.1198, 0.61], ["O", 0.5907, 0.9977, 0.8896], ["O", 0.189, 0.6936, 0.576], ["Y", 0.7176, 0.9551, 0.624], ["Y", 0.4506, 0.427, 0.5873], ["Y", 0.628, 0.5696, 0.5248], ["Y", 0.9969, 0.3872, 0.6019], ["O", 0.0137, 0.1986, 0.9481], ["O", 0.3407, 0.2865, 0.4738], ["Y", 0.2732, 0.3809, 0.7544], ["O", 0.3098, 0.7205, 0.7932], ["Y", 0.2458, 0.2492, 0.6624], ["O", 0.7392, 0.0471, 0.9534], ["O", 0.0539, 0.2114, 0.8627], ["O", 0.4462, 0.5994, 0.5435], ["O", 0.5765, 0.7412, 0.7803], ["Y", 0.75, 0.0341, 0.746], ["O", 0.8842, 0.386, 0.465], ["O", 0.5497, 0.3535, 0.646], ["O", 0.6292, 0.6076, 0.7044], ["O", 0.857, 0.7926, 0.6387], ["O", 0.5098, 0.199, 0.9478], ["O", 0.6023, 0.812, 0.6489], ["O", 0.5834, 0.77, 0.9605], ["Y", 0.4989, 0.7436, 0.5965], ["O", 0.9375, 0.9074, 0.8878], ["O", 0.4227, 0.5786, 0.6285], ["Y", 0.9965, 0.7106, 0.8991], ["Y", 0.0422, 0.5937, 0.8002], ["O", 0.1898, 0.2003, 0.7676], ["Y", 0.571, 0.887, 0.8296], ["O", 0.4285, 0.5492, 0.8693], ["Y", 0.9277, 0.8052, 0.7052], ["O", 0.2605, 0.0643, 0.8748], ["Y", 0.246, 0.5754, 0.5291], ["O", 0.3909, 0.8957, 0.9823], ["Y", 0.5382, 0.2657, 0.5015], ["Y", 0.2364, 0.2331, 0.8387], ["O", 0.3178, 0.5638, 0.9427], ["Y", 0.7379, 0.5865, 0.8692], ["O", 0.0938, 0.5068, 0.4911], ["Y", 0.981, 0.459, 0.708], ["O", 0.1036, 0.9663, 0.8168], ["O", 0.9047, 0.4769, 0.7765], ["O", 0.3856, 0.8872, 0.4608], ["O", 0.41, 0.9654, 0.8079], ["O", 0.5851, 0.9094, 0.5657], ["Y", 0.9592, 0.3357, 0.8994], ["O", 0.1955, 0.442, 0.8153], ["O", 0.9123, 0.082, 0.7864], ["Y", 0.5656, 0.3301, 0.8026], ["O", 0.3852, 0.2343, 0.7104], ["Y", 0.9851, 0.0816, 0.5635], ["Y", 0.7469, 0.6256, 0.6476], ["Y", 0.2245, 0.8771, 0.5473], ["Y", 0.2282, 0.9525, 0.6538], ["Y", 0.7357, 0.8566, 0.9203], ["O", 0.9341, 0.9957, 0.7099], ["O", 0.2296, 0.7451, 0.4922], ["O", 0.3957, 0.2472, 0.7984], ["Y", 0.0787, 0.0556, 0.9005], ["O", 0.3631, 0.1021, 0.6392], ["O", 0.6601, 0.4818, 0.9356], ["O", 0.1463, 0.1524, 0.4621], ["O", 0.8683, 0.6145, 0.7047], ["Y", 0.2358, 0.596, 0.6477], ["Y", 0.7498, 0.6294, 0.762], ["O", 0.0493, 0.5627, 0.6293], ["O", 0.7359, 0.1057, 0.6777], ["Y", 0.3998, 0.0154, 0.9156]]}, "structure_after_r2scan_melt": {"lattice_angstrom": [[11.361, 0.0, 0.0], [0.0, 11.361, 0.0], [0.0, 0.0, 32.389]], "sites_fractional": [["Ge", 0.033, 0.0324, 0.4396], ["Ge", 0.2246, 0.2523, 0.4423], ["Ge", 0.9806, 0.4872, 0.4402], ["Ge", 0.2986, 0.7815, 0.4401], ["Ge", 0.5061, 0.9849, 0.4428], ["Ge", 0.7938, 0.2623, 0.4454], ["Ge", 0.5507, 0.5069, 0.4482], ["Ge", 0.7412, 0.7327, 0.4378], ["Ge", 0.1234, 0.3819, 0.3944], ["Ge", 0.3827, 0.136, 0.4043], ["Ge", 0.143, 0.8799, 0.3971], ["Ge", 0.3972, 0.6152, 0.4028], ["Ge", 0.6406, 0.3709, 0.4001], ["Ge", 0.8868, 0.1253, 0.3951], ["Ge", 0.6294, 0.8742, 0.3953], ["Ge", 0.8728, 0.6211, 0.3932], ["Ge", 0.0017, 0.2565, 0.3503], ["Ge", 0.2601, 0.0137, 0.3539], ["Ge", 0.0061, 0.7549, 0.3524], ["Ge", 0.2554, 0.5045, 0.3528], ["Ge", 0.5051, 0.253, 0.3543], ["Ge", 0.7523, 0.0016, 0.3522], ["Ge", 0.5016, 0.7514, 0.3526], ["Ge", 0.7497, 0.4988, 0.3506], ["Ge", 0.125, 0.125, 0.3069], ["Ge", 0.375, 0.375, 0.3069], ["Ge", 0.125, 0.625, 0.3069], ["Ge", 0.375, 0.875, 0.3069], ["Ge", 0.625, 0.125, 0.3069], ["Ge", 0.875, 0.375, 0.3069], ["Ge", 0.625, 0.625, 0.3069], ["Ge", 0.875, 0.875, 0.3069], ["Ge", 0.0, 0.0, 0.2631], ["Ge", 0.25, 0.25, 0.2631], ["Ge", 0.0, 0.5, 0.2631], ["Ge", 0.25, 0.75, 0.2631], ["Ge", 0.5, 0.0, 0.2631], ["Ge", 0.75, 0.25, 0.2631], ["Ge", 0.5, 0.5, 0.2631], ["Ge", 0.75, 0.75, 0.2631], ["Ge", 0.125, 0.375, 0.2192], ["Ge", 0.375, 0.125, 0.2192], ["Ge", 0.125, 0.875, 0.2192], ["Ge", 0.375, 0.625, 0.2192], ["Ge", 0.625, 0.375, 0.2192], ["Ge", 0.875, 0.125, 0.2192], ["Ge", 0.625, 0.875, 0.2192], ["Ge", 0.875, 0.625, 0.2192], ["Ge", 0.0, 0.25, 0.1754], ["Ge", 0.25, 0.0, 0.1754], ["Ge", 0.0, 0.75, 0.1754], ["Ge", 0.25, 0.5, 0.1754], ["Ge", 0.5, 0.25, 0.1754], ["Ge", 0.75, 0.0, 0.1754], ["Ge", 0.5, 0.75, 0.1754], ["Ge", 0.75, 0.5, 0.1754], ["Ge", 0.125, 0.125, 0.1315], ["Ge", 0.375, 0.375, 0.1315], ["Ge", 0.125, 0.625, 0.1315], ["Ge", 0.375, 0.875, 0.1315], ["Ge", 0.625, 0.125, 0.1315], ["Ge", 0.875, 0.375, 0.1315], ["Ge", 0.625, 0.625, 0.1315], ["Ge", 0.875, 0.875, 0.1315], ["Ge", 0.0058, 0.9954, 0.0877], ["Ge", 0.2451, 0.2487, 0.0851], ["Ge", 0.9943, 0.5052, 0.0866], ["Ge", 0.2507, 0.7405, 0.0891], ["Ge", 0.5018, 0.005, 0.0863], ["Ge", 0.7528, 0.2469, 0.0843], ["Ge", 0.5021, 0.4967, 0.0867], ["Ge", 0.7438, 0.7541, 0.0859], ["Ge", 0.1132, 0.3788, 0.0414], ["Ge", 0.3765, 0.1253, 0.0418], ["Ge", 0.126, 0.8655, 0.0441], ["Ge", 0.3681, 0.6157, 0.0421], ["Ge", 0.6382, 0.387, 0.0407], ["Ge", 0.8819, 0.1138, 0.0398], ["Ge", 0.6226, 0.8828, 0.0402], ["Ge", 0.855, 0.6127, 0.0411], ["Ge", 0.977, 0.2633, 0.9973], ["Ge", 0.279, 0.9617, 0.0003], ["Ge", 0.9705, 0.7602, 0.0004], ["Ge", 0.257, 0.4721, 0.9937], ["Ge", 0.4816, 0.2732, 0.9957], ["Ge", 0.771, 0.9813, 0.9927], ["Ge", 0.4858, 0.7551, 0.0029], ["Ge", 0.7735, 0.4412, 0.9577], ["Y", 0.7913, 0.4458, 0.616], ["Y", 0.2792, 0.3626, 0.5509], ["Y", 0.0184, 0.5251, 0.7096], ["O", 0.2728, 0.3322, 0.6197], ["Y", 0.5452, 0.894, 0.5476], ["O", 0.9001, 0.085, 0.5649], ["O", 0.6458, 0.5933, 0.6144], ["O", 0.0709, 0.8007, 0.7763], ["O", 0.0732, 0.1794, 0.6689], ["O", 0.6919, 0.4611, 0.7082], ["O", 0.0625, 0.2484, 0.9501], ["O", 0.2493, 0.3371, 0.4863], ["O", 0.006, 0.5799, 0.4843], ["Y", 0.5482, 0.3086, 0.8033], ["Y", 0.0323, 0.1406, 0.7454], ["Y", 0.2909, 0.5385, 0.6344], ["Y", 0.7443, 0.0837, 0.7914], ["O", 0.537, 0.4309, 0.4967], ["O", 0.6312, 0.3652, 0.5819], ["O", 0.3372, 0.1062, 0.8701], ["Y", 0.0394, 0.404, 0.9058], ["O", 0.8413, 0.3017, 0.9721], ["Y", 0.0025, 0.9321, 0.8235], ["O", 0.2033, 0.4984, 0.9434], ["Y", 0.4923, 0.1028, 0.7262], ["O", 0.5402, 0.693, 0.957], ["O", 0.9533, 0.5236, 0.8575], ["O", 0.8148, 0.9733, 0.8443], ["Y", 0.5555, 0.5456, 0.5528], ["O", 0.6509, 0.6246, 0.4656], ["O", 0.769, 0.1943, 0.4953], ["O", 0.5627, 0.9534, 0.6901], ["O", 0.5933, 0.2, 0.6718], ["O", 0.5848, 0.0149, 0.489], ["Y", 0.1355, 0.8521, 0.9114], ["Y", 0.0651, 0.6284, 0.8118], ["Y", 0.6594, 0.0415, 0.6401], ["O", 0.981, 0.9838, 0.4896], ["O", 0.3764, 0.0666, 0.6321], ["O", 0.7406, 0.8391, 0.5502], ["O", 0.8208, 0.7609, 0.7823], ["O", 0.4057, 0.2181, 0.5588], ["Y", 0.4522, 0.786, 0.9076], ["O", 0.5944, 0.951, 0.781], ["O", 0.5819, 0.6601, 0.8036], ["O", 0.7252, 0.6929, 0.8775], ["O", 0.045, 0.7066, 0.6893], ["O", 0.2928, 0.8429, 0.8761], ["Y", 0.4091, 0.862, 0.6436], ["O", 0.1446, 0.4956, 0.5842], ["O", 0.3768, 0.3806, 0.9729], ["O", 0.0858, 0.9623, 0.7103], ["O", 0.0355, 0.7326, 0.9508], ["Y", 0.1735, 0.1379, 0.9096], ["Y", 0.0226, 0.7847, 0.4918], ["O", 0.1655, 0.4557, 0.6782], ["O", 0.399, 0.8854, 0.4632], ["O", 0.8646, 0.8594, 0.9787], ["O", 0.64, 0.0727, 0.5701], ["O", 0.4883, 0.3523, 0.8673], ["O", 0.9165, 0.4025, 0.667], ["O", 0.0216, 0.7701, 0.8621], ["O", 0.4244, 0.4445, 0.6716], ["O", 0.4186, 0.1435, 0.7928], ["Y", 0.2996, 0.7224, 0.5489], ["O", 0.8924, 0.8743, 0.64], ["O", 0.1315, 0.0755, 0.8035], ["O", 0.2002, 0.3108, 0.8762], ["O", 0.2162, 0.7504, 0.486], ["Y", 0.2248, 0.0644, 0.6778], ["Y", 0.4392, 0.2677, 0.6383], ["Y", 0.9933, 0.551, 0.5526], ["Y", 0.9616, 0.0574, 0.6289], ["O", 0.2031, 0.997, 0.9539], ["O", 0.5832, 0.8589, 0.615], ["Y", 0.3312, 0.4532, 0.8924], ["O", 0.4034, 0.4217, 0.7816], ["Y", 0.2151, 0.7844, 0.7327], ["O", 0.7458, 0.0422, 0.9435], ["O", 0.2207, 0.5526, 0.8457], ["O", 0.8834, 0.6125, 0.6013], ["O", 0.6665, 0.7039, 0.7127], ["Y", 0.9308, 0.8465, 0.7283], ["O", 0.9247, 0.3707, 0.5723], ["O", 0.9345, 0.2741, 0.8697], ["O", 0.9283, 0.5224, 0.77], ["O", 0.8178, 0.1238, 0.666], ["O", 0.6808, 0.1785, 0.8483], ["O", 0.259, 0.7288, 0.619], ["O", 0.9105, 0.5141, 0.9453], ["Y", 0.7547, 0.7599, 0.6102], ["O", 0.3799, 0.8536, 0.9754], ["O", 0.3762, 0.5291, 0.5716], ["Y", 0.8998, 0.6692, 0.9016], ["Y", 0.2529, 0.2245, 0.8148], ["O", 0.6992, 0.4418, 0.8134], ["Y", 0.6169, 0.5431, 0.8639], ["O", 0.1569, 0.2916, 0.7601], ["Y", 0.5253, 0.8155, 0.7357], ["O", 0.3596, 0.7963, 0.7827], ["Y", 0.9735, 0.2213, 0.529], ["O", 0.4425, 0.6125, 0.8749], ["Y", 0.5938, 0.2286, 0.5366], ["Y", 0.3847, 0.9535, 0.8256], ["O", 0.6354, 0.2091, 0.7549], ["Y", 0.8807, 0.3749, 0.8158], ["O", 0.4225, 0.7046, 0.6875], ["Y", 0.2935, 0.3867, 0.7252], ["O", 0.5114, 0.191, 0.952], ["O", 0.3508, 0.2138, 0.7004], ["O", 0.905, 0.3639, 0.4667], ["O", 0.3383, 0.929, 0.7076], ["O", 0.1307, 0.2136, 0.5669], ["Y", 0.8473, 0.1106, 0.8926], ["O", 0.9049, 0.0027, 0.7665], ["O", 0.144, 0.9673, 0.6194], ["Y", 0.7552, 0.2768, 0.7068], ["O", 0.357, 0.9021, 0.5652], ["Y", 0.7958, 0.9904, 0.5173], ["Y", 0.5687, 0.5741, 0.6761], ["Y", 0.0711, 0.7857, 0.6239], ["Y", 0.2738, 0.0708, 0.576], ["Y", 0.685, 0.826, 0.8292], ["O", 0.0373, 0.0141, 0.8884], ["O", 0.4881, 0.7151, 0.5355], ["O", 0.5332, 0.9219, 0.8679], ["Y", 0.3621, 0.6071, 0.8049], ["O", 0.8353, 0.8086, 0.4718], ["O", 0.7539, 0.4963, 0.0161], ["O", 0.1132, 0.1528, 0.4637], ["O", 0.2033, 0.5951, 0.7573], ["Y", 0.0815, 0.3368, 0.6279], ["Y", 0.7343, 0.5933, 0.7626], ["O", 0.0615, 0.7444, 0.5555], ["O", 0.8751, 0.2421, 0.7638], ["Y", 0.5205, 0.1515, 0.8894]]}, "structure_after_r2scan": {"lattice_angstrom": [[11.361, 0.0, 0.0], [0.0, 11.361, 0.0], [0.0, 0.0, 32.389]], "sites_fractional": [["Ge", 0.0325, 0.045, 0.4402], ["Ge", 0.2283, 0.2604, 0.4406], ["Ge", 0.983, 0.498, 0.4387], ["Ge", 0.2961, 0.7937, 0.4409], ["Ge", 0.506, 0.9939, 0.4423], ["Ge", 0.7926, 0.2754, 0.444], ["Ge", 0.5489, 0.5202, 0.4479], ["Ge", 0.7427, 0.7382, 0.4387], ["Ge", 0.1264, 0.3898, 0.3938], ["Ge", 0.3801, 0.1368, 0.4021], ["Ge", 0.1388, 0.8871, 0.3985], ["Ge", 0.3912, 0.6271, 0.4036], ["Ge", 0.6387, 0.3787, 0.4], ["Ge", 0.8829, 0.1333, 0.3956], ["Ge", 0.6282, 0.8761, 0.3955], ["Ge", 0.8713, 0.6264, 0.3928], ["Ge", 0.0047, 0.2579, 0.3503], ["Ge", 0.2594, 0.011, 0.3524], ["Ge", 0.0065, 0.7564, 0.3526], ["Ge", 0.2607, 0.5115, 0.3525], ["Ge", 0.5054, 0.2554, 0.3539], ["Ge", 0.7545, 0.0033, 0.352], ["Ge", 0.502, 0.7501, 0.3521], ["Ge", 0.7514, 0.4998, 0.3498], ["Ge", 0.125, 0.125, 0.3069], ["Ge", 0.375, 0.375, 0.3069], ["Ge", 0.125, 0.625, 0.3069], ["Ge", 0.375, 0.875, 0.3069], ["Ge", 0.625, 0.125, 0.3069], ["Ge", 0.875, 0.375, 0.3069], ["Ge", 0.625, 0.625, 0.3069], ["Ge", 0.875, 0.875, 0.3069], ["Ge", 0.0, 0.0, 0.2631], ["Ge", 0.25, 0.25, 0.2631], ["Ge", 0.0, 0.5, 0.2631], ["Ge", 0.25, 0.75, 0.2631], ["Ge", 0.5, 0.0, 0.2631], ["Ge", 0.75, 0.25, 0.2631], ["Ge", 0.5, 0.5, 0.2631], ["Ge", 0.75, 0.75, 0.2631], ["Ge", 0.125, 0.375, 0.2192], ["Ge", 0.375, 0.125, 0.2192], ["Ge", 0.125, 0.875, 0.2192], ["Ge", 0.375, 0.625, 0.2192], ["Ge", 0.625, 0.375, 0.2192], ["Ge", 0.875, 0.125, 0.2192], ["Ge", 0.625, 0.875, 0.2192], ["Ge", 0.875, 0.625, 0.2192], ["Ge", 0.0, 0.25, 0.1754], ["Ge", 0.25, 0.0, 0.1754], ["Ge", 0.0, 0.75, 0.1754], ["Ge", 0.25, 0.5, 0.1754], ["Ge", 0.5, 0.25, 0.1754], ["Ge", 0.75, 0.0, 0.1754], ["Ge", 0.5, 0.75, 0.1754], ["Ge", 0.75, 0.5, 0.1754], ["Ge", 0.125, 0.125, 0.1315], ["Ge", 0.375, 0.375, 0.1315], ["Ge", 0.125, 0.625, 0.1315], ["Ge", 0.375, 0.875, 0.1315], ["Ge", 0.625, 0.125, 0.1315], ["Ge", 0.875, 0.375, 0.1315], ["Ge", 0.625, 0.625, 0.1315], ["Ge", 0.875, 0.875, 0.1315], ["Ge", 0.0034, 0.9976, 0.0863], ["Ge", 0.2458, 0.2479, 0.0853], ["Ge", 0.9987, 0.5001, 0.0865], ["Ge", 0.2492, 0.7438, 0.0865], ["Ge", 0.5006, 0.0015, 0.0856], ["Ge", 0.7532, 0.2459, 0.0852], ["Ge", 0.4981, 0.5018, 0.0861], ["Ge", 0.7454, 0.7507, 0.0852], ["Ge", 0.1143, 0.3713, 0.0411], ["Ge", 0.3734, 0.1234, 0.0401], ["Ge", 0.1199, 0.8618, 0.0422], ["Ge", 0.3616, 0.612, 0.0401], ["Ge", 0.6306, 0.3819, 0.0428], ["Ge", 0.8731, 0.111, 0.0403], ["Ge", 0.621, 0.8759, 0.0391], ["Ge", 0.8575, 0.6077, 0.0416], ["Ge", 0.9777, 0.2552, 0.9972], ["Ge", 0.2717, 0.9604, 0.9971], ["Ge", 0.9705, 0.7562, 0.996], ["Ge", 0.2517, 0.4687, 0.9921], ["Ge", 0.4794, 0.2736, 0.9951], ["Ge", 0.7666, 0.978, 0.9922], ["Ge", 0.4835, 0.748, 0.0005], ["Ge", 0.7588, 0.442, 0.9593], ["Y", 0.7776, 0.458, 0.6099], ["Y", 0.2701, 0.3764, 0.5481], ["Y", 0.9885, 0.5405, 0.7044], ["O", 0.2546, 0.3489, 0.6173], ["Y", 0.5342, 0.9075, 0.5468], ["O", 0.8931, 0.1004, 0.5661], ["O", 0.6324, 0.5991, 0.6155], ["O", 0.0532, 0.8089, 0.7701], ["O", 0.0504, 0.2043, 0.666], ["O", 0.6627, 0.4711, 0.7185], ["O", 0.0661, 0.2362, 0.9522], ["O", 0.2611, 0.347, 0.4829], ["O", 0.0089, 0.5938, 0.4818], ["Y", 0.5343, 0.3313, 0.801], ["Y", 0.0048, 0.1566, 0.7406], ["Y", 0.2732, 0.55, 0.6325], ["Y", 0.7227, 0.0954, 0.7894], ["O", 0.5286, 0.4428, 0.4953], ["O", 0.6268, 0.3791, 0.576], ["O", 0.3269, 0.1132, 0.8689], ["Y", 0.0106, 0.3978, 0.91], ["O", 0.8602, 0.3168, 0.9658], ["Y", 0.982, 0.9386, 0.8157], ["O", 0.1898, 0.4941, 0.9421], ["Y", 0.4667, 0.1203, 0.7251], ["O", 0.5348, 0.6883, 0.9542], ["O", 0.9556, 0.5253, 0.8578], ["O", 0.8018, 0.9823, 0.842], ["Y", 0.5446, 0.5582, 0.5516], ["O", 0.6544, 0.6301, 0.4668], ["O", 0.7673, 0.2083, 0.494], ["O", 0.5459, 0.9732, 0.6908], ["O", 0.5734, 0.2194, 0.6701], ["O", 0.5837, 0.0272, 0.4891], ["Y", 0.1244, 0.8566, 0.9045], ["Y", 0.0603, 0.6346, 0.8077], ["Y", 0.639, 0.0604, 0.6389], ["O", 0.9774, 0.9974, 0.4898], ["O", 0.3591, 0.0854, 0.6307], ["O", 0.7273, 0.8536, 0.5525], ["O", 0.8066, 0.7808, 0.782], ["O", 0.3986, 0.2323, 0.5596], ["Y", 0.4424, 0.7909, 0.9054], ["O", 0.5712, 0.965, 0.7832], ["O", 0.5626, 0.6954, 0.7902], ["O", 0.7094, 0.6888, 0.875], ["O", 0.0305, 0.7218, 0.6862], ["O", 0.2875, 0.8464, 0.8718], ["Y", 0.3939, 0.8789, 0.6439], ["O", 0.1346, 0.5138, 0.5812], ["O", 0.3702, 0.3743, 0.9738], ["O", 0.0475, 0.9868, 0.7017], ["O", 0.0298, 0.7333, 0.9456], ["Y", 0.1671, 0.1399, 0.9066], ["Y", 0.0232, 0.7982, 0.4893], ["O", 0.1397, 0.4725, 0.6754], ["O", 0.3977, 0.8961, 0.4646], ["O", 0.859, 0.8554, 0.9779], ["O", 0.6286, 0.0885, 0.5691], ["O", 0.4732, 0.361, 0.8684], ["O", 0.8801, 0.4177, 0.6653], ["O", 0.0116, 0.7754, 0.8568], ["O", 0.4065, 0.4613, 0.6711], ["O", 0.3956, 0.1595, 0.7904], ["Y", 0.2899, 0.7341, 0.5505], ["O", 0.8751, 0.8833, 0.6415], ["O", 0.1055, 0.0861, 0.7967], ["O", 0.175, 0.3177, 0.8734], ["O", 0.217, 0.7577, 0.4868], ["Y", 0.2049, 0.0843, 0.6748], ["Y", 0.4188, 0.2815, 0.6371], ["Y", 0.9854, 0.5678, 0.55], ["Y", 0.9428, 0.0675, 0.6323], ["O", 0.2017, 0.9941, 0.9499], ["O", 0.5681, 0.8776, 0.615], ["Y", 0.3028, 0.4644, 0.8861], ["O", 0.3928, 0.4414, 0.7792], ["Y", 0.2048, 0.7944, 0.7293], ["O", 0.7475, 0.043, 0.9439], ["O", 0.2176, 0.5717, 0.8412], ["O", 0.8709, 0.6276, 0.5987], ["O", 0.6776, 0.7204, 0.7072], ["Y", 0.908, 0.8587, 0.7208], ["O", 0.9199, 0.3862, 0.5696], ["O", 0.9093, 0.2804, 0.8703], ["O", 0.9184, 0.5348, 0.7686], ["O", 0.7967, 0.1339, 0.6682], ["O", 0.6625, 0.1889, 0.8471], ["O", 0.246, 0.7436, 0.6204], ["O", 0.8798, 0.5311, 0.9414], ["Y", 0.7371, 0.772, 0.6116], ["O", 0.3763, 0.853, 0.9749], ["O", 0.3666, 0.5405, 0.5709], ["Y", 0.8901, 0.6732, 0.8963], ["Y", 0.2237, 0.2279, 0.8107], ["O", 0.684, 0.4598, 0.8191], ["Y", 0.6065, 0.5273, 0.878], ["O", 0.1335, 0.3096, 0.7589], ["Y", 0.5253, 0.8263, 0.7353], ["O", 0.3467, 0.8161, 0.7779], ["Y", 0.9651, 0.2342, 0.527], ["O", 0.4418, 0.615, 0.8717], ["Y", 0.5812, 0.241, 0.5338], ["Y", 0.3852, 0.9657, 0.8227], ["O", 0.6124, 0.2191, 0.7536], ["Y", 0.866, 0.3879, 0.8152], ["O", 0.4197, 0.7228, 0.6882], ["Y", 0.2703, 0.4114, 0.7257], ["O", 0.5221, 0.2012, 0.9506], ["O", 0.3258, 0.2314, 0.6992], ["O", 0.9083, 0.3745, 0.4654], ["O", 0.3086, 0.9466, 0.7033], ["O", 0.126, 0.2355, 0.5615], ["Y", 0.8347, 0.1112, 0.89], ["O", 0.8804, 0.0145, 0.7613], ["O", 0.1263, 0.9891, 0.6166], ["Y", 0.7331, 0.2935, 0.7052], ["O", 0.3449, 0.9159, 0.5657], ["Y", 0.7863, 0.0034, 0.5192], ["Y", 0.5568, 0.5846, 0.6781], ["Y", 0.0566, 0.8018, 0.6215], ["Y", 0.2602, 0.0846, 0.5738], ["Y", 0.6729, 0.8322, 0.8288], ["O", 0.0281, 0.021, 0.8841], ["O", 0.4766, 0.7283, 0.5366], ["O", 0.5247, 0.923, 0.8679], ["Y", 0.3646, 0.6293, 0.8012], ["O", 0.8316, 0.8161, 0.4738], ["O", 0.7468, 0.491, 0.0171], ["O", 0.1133, 0.1663, 0.4636], ["O", 0.2027, 0.6061, 0.7535], ["Y", 0.0645, 0.3526, 0.6235], ["Y", 0.7225, 0.6114, 0.764], ["O", 0.0583, 0.7572, 0.5531], ["O", 0.8486, 0.2584, 0.7633], ["Y", 0.507, 0.1698, 0.8872]]}, "definitions": "The barrier for holes is the channel's valence edge less the insulator's, and that for electrons is the insulator's conduction edge less the channel's. By our own rule, the glass's valence edge passes over one filled level for every 20 anions, which in oxides usually puts it 0.2 to 0.7 eV under the highest, and with nitrogen can put it further. Its conduction edge passes over up to as many empty levels that are spread over fewer than ten atoms.", "notes_on_the_results": {"why_null": "Most of this design's stacks have no gap, so charge can cross their interfaces and pin the line-up. The mean barriers are left null, as are those of each stack with no gap."}, "run_times": ["r²SCAN and HSE06 on the channel's crystal in our DFT code (8 atoms): 44 s on 16 vCPUs (Intel Xeon).", "melt, quench and vibrations of the glass with PET-MAD, 6 runs (100 atoms): 794 to 1,457 s each on 4 vCPUs (AMD EPYC, Intel Xeon).", "r²SCAN relaxation of the glass in our DFT code, 6 runs (100 atoms): 71 to 793 s each on 16 vCPUs (AMD EPYC, Intel Xeon).", "levels of the glass in our DFT code, once with HSE06 and twice with dielectric-dependent PBE0, 6 runs (100 atoms): 268 to 374 s each on 16 vCPUs (AMD EPYC, Intel Xeon).", "melt and quench of the insulator on the channel with PET-MAD, 4 runs (224 atoms): 803 to 1,060 s each on 16 vCPUs (AMD EPYC, Intel Xeon).", "r²SCAN dynamics of the stack in our DFT code, 156 runs (224 atoms): 755 to 3,914 s each on 16 vCPUs (AMD EPYC, Intel Xeon).", "r²SCAN relaxation of the stack in our DFT code, 8 runs (224 atoms): 244 to 1,636 s each on 16 vCPUs (AMD EPYC, Intel Xeon)."]}